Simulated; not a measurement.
{"formula": "Cs2HF", "space_group": "R-3m", "property": "orbital make-up of the electronic states", "method": {"name": "r²SCAN+rVV10, with Löwdin's projections of the states", "program": "our DFT code", "known_error": "In our tests on 61 crystals, our DFT code and VASP agreed within 0.05 eV on a centre and 1 point on a share nine times in ten, but another choice of orbitals often changes a share by 10 to 60% of itself, and typically moves a centre by 0.1 eV, or by 0.3 for an early metal's d and 0.7 for a metal's p."}, "notes": ["Our DFT code projects the states on free atoms' orbitals, made orthogonal by Löwdin's method, and our own script averages over energy, so counts and shares are approximate.", "A shell's centre is the mean energy of the middle 80% of its filled states, over all its element's atoms, and its marks are the means around their 10% and 90% points. Its count includes its share of the bonds, so a formally empty shell has one too.", "What a shell has below the lowest energy that is counted, as in the 2s bands of N, O and F, is left out, so its count can be short.", "Energies are from the valence-band top, and states are counted down to −12 eV, or −17 for Cs 5p. A shell may have gaps between its marks, so its centre is a mean and needn't be a level. Weight in a distant band can pull a mark far out, and the centre too.", "The shares of the highest filled and the lowest empty state are means over any states that are degenerate with them. Those within 0.3 eV can differ, since a flatter band nearby can outweigh that state.", "The empty d shell of Cs isn't projected on, so the other atoms' shares take in part of that weight.", "These states are calculated without spin–orbit coupling, which would split Cs 5p.", "The remaining notes are on the crystal's structure and ground state.", "The gap in r²SCAN+rVV10 is typically 20 to 30% too narrow, by our tests."], "caution": "Some of these results are doubtful; see the notes after them.", "structure": {"cell": {"a": 4.302, "c": 21.257}, "sites": [["Cs", "6c", 0, 0, 0.2453], ["H", "3a", 0, 0, 0], ["F", "3b", 0, 0, 0.5]], "relaxed_in": "r²SCAN+rVV10", "starting_structure": "a calculated one from the Alexandria database"}, "values": {"filled_shells": {"Cs 5p": {"electrons_per_atom": 5.9, "centre_eV": -7.9, "lower_mark_eV": -8.4, "upper_mark_eV": -7.5}, "H 1s": {"electrons_per_atom": 1.6, "centre_eV": -0.09, "lower_mark_eV": -0.8, "upper_mark_eV": 0.0}, "F 2p": {"electrons_per_atom": 5.8, "centre_eV": -3.03, "lower_mark_eV": -3.5, "upper_mark_eV": -2.9}}, "shares_within_0.3_eV_of_the_valence_band_top_percent": {"H 1s": 79, "F 2p": 1, "the rest": 20}, "shares_within_0.3_eV_of_the_conduction_band_bottom_percent": {"F 2p": 1, "H 1s": 1, "the rest": 98}, "shares_of_the_highest_filled_state_percent": {"H 1s": 90, "F 2p": 2, "the rest": 9}, "shares_of_the_lowest_empty_state_percent": {"the rest": 100}}, "ground_state": {"method": "r²SCAN+rVV10", "program": "our DFT code", "energy_above_hull_meV_per_atom": 7, "magnetic_order": "none"}, "notes_on_the_results": {"notes": ["The highest energy at which Cs 5p holds most of the states is −7.44 eV, and the next band begins 4.20 eV above that.", "The rest of the states lies in shells that aren't named, such as most elements' outer s, or in no orbital, as between the atoms. At the conduction-band bottom it is so large that the named shells are a poor description. Most metals' empty p shells aren't projected on, so their neighbours' counts and shares take in part of that weight."]}, "run_times": {"this_property": ["Our DFT code, r²SCAN+rVV10 single point with density of states (4 atoms, 7×7×7 k-mesh, 15×15×15 k-mesh for the density of states): 8 s on 16 vCPUs (Intel Xeon)."]}}